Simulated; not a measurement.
{"material": "amorphous In₅₁Si₂₈Ga₂₁ oxide", "family": "amorphous oxide semiconductors", "design": {"base": "In", "second": "Ga", "second_percent": 21, "third": "Si", "third_percent": 28, "fourth": null, "fourth_percent": 0}, "nominal_atomic_percent": {"Ga": 7.95, "In": 19.32, "O": 62.12, "Si": 10.61}, "method": "One cell of this glass, which learned potentials quenched from the melt and DFT then relaxed. One cell's values scatter about the glass's. Springs kept the hot anions from pairing. So fast a quench leaves more disorder than a real glass has, and the composition may really crystallise or unmix. VASP then calculated the cells in r²SCAN+rVV10 at one k-point, without spin. A cell counts as relaxed if no force is over 0.15 eV/Å. A learned potential proposes how the ions follow a strain or a field, and directions in which it slides are pinned. That can leave one cell's modulus a fifth too high. The moduli are Voigt's averages, an upper bound. Neighbours are counted within 1.32 times the cation's usual distance to its three nearest anions, and their means are over the cations. The mean bond length averages each kind of bond's median. The formation energy is from the elements' crystals and molecules, whose runs had their own cutoff and k-meshes, with no correction. The electrons' responses are plain r²SCAN's. The spectrum is of independent electrons on a finer mesh, with the empty bands raised by HSE06's shift. Tauc's line is fitted where α is 30,000 to 200,000 per cm, and no gap is given where it ends well below the cells' lowest transitions. The index is at 633 nm, from ε∞ in a finite field, with that spectrum's dispersion.", "check_against_measurements": {"summary": "Against measurements on dense films and bulk glasses of oxides and oxynitrides, this method's mean error, and its root-mean-square error in a change, were: density 1% low and 5% (45 cases); Young's modulus 18% low and 21% (29 cases); index 1% high and 3% (34 cases); dielectric constant κ 3% low and 37% (76 cases); Tauc gap 13% low and 23% (31 cases, and 1 with no value). Over amorphous materials of all sorts, they were 1% high and 2% for 50 bond lengths, and 1% high and 13% for 53 coordination numbers. No formation energy or thermal conductivity was compared.", "properties": {"density": {"bar": "met", "least_change_taken_as_resolved": "12%"}, "Young's modulus": {"bar": "missed, with an error in a change of 21% (23% among films), against a bar of 11% and 64% for predicting no change", "least_change_taken_as_resolved": "26%"}, "refractive index": {"bar": "missed, with an error in a change of 4.1% among films, against a bar of 3.5% and 19% for predicting no change", "least_change_taken_as_resolved": "7%"}, "dielectric constant κ": {"bar": "missed, with an error in a change of 37% (45% among films), against a bar of 15% and 90% for predicting no change", "least_change_taken_as_resolved": "57%"}, "mean bond length": {"bar": "missed, with an error in a change of 2.7% among films, against a bar of 2% and 22% for predicting no change", "least_change_taken_as_resolved": "4%"}, "mean coordination number": {"bar": "missed, with an error in a change of 13% (15% among films), against a bar of 10% and 69% for predicting no change", "least_change_taken_as_resolved": "17%"}}}, "atoms_in_the_cell": {"Ga": 9, "In": 19, "O": 62, "Si": 10}, "density_g_per_cm3": 5.399, "youngs_modulus_gpa": 103.846, "mean_coordination": 5.026, "mean_bond_length_angstrom": 1.988, "formation_energy_ev_per_atom": -2.167, "static_dielectric_constant": 12.394, "refractive_index": 1.897, "bulk_modulus_gpa": 103.526, "shear_modulus_gpa": 38.957, "electronic_dielectric_constant": 3.475, "hse06_gap_between_levels_at_gamma_ev": 2.9, "failures": [], "structure_from_the_learned_potential": {"cubic_cell_side_angstrom": 10.807, "positions_angstrom": {"Ga": [[5.32, 9.824, 5.085], [10.249, 6.659, 0.671], [2.368, 3.183, 7.257], [3.356, 2.456, 1.154], [0.14, 6.051, 6.554], [8.11, 0.043, 4.683], [8.554, 8.608, 2.166], [1.739, 0.518, 6.95], [7.557, 8.31, 10.163]], "In": [[10.106, 3.615, 2.747], [8.186, 0.654, 1.469], [3.531, 1.668, 4.042], [6.156, 3.434, 8.589], [9.593, 2.522, 6.53], [8.951, 2.805, 10.301], [4.861, 5.239, 5.859], [7.105, 8.184, 7.056], [8.172, 5.074, 5.433], [2.976, 8.21, 7.536], [5.193, 9.331, 1.195], [2.582, 5.816, 2.268], [4.618, 0.184, 8.059], [0.882, 0.374, 0.867], [9.34, 10.693, 8.814], [3.426, 5.475, 8.97], [0.213, 0.37, 4.041], [6.371, 2.971, 2.876], [2.631, 9.401, 3.138]], "O": [[8.805, 10.283, 3.062], [10.059, 6.013, 9.745], [5.13, 10.711, 10.164], [5.876, 7.659, 10.754], [2.102, 0.146, 5.018], [2.927, 0.883, 2.14], [7.249, 9.578, 1.011], [1.512, 4.891, 6.269], [2.702, 10.081, 7.991], [5.046, 9.159, 6.853], [2.496, 3.017, 5.177], [0.788, 2.145, 7.032], [2.815, 7.454, 9.579], [0.798, 9.934, 2.513], [9.319, 5.434, 1.855], [6.968, 1.932, 10.019], [7.326, 4.767, 3.483], [0.036, 8.997, 4.975], [8.268, 2.732, 1.732], [10.154, 7.759, 2.624], [9.184, 1.873, 8.422], [3.806, 6.482, 7.174], [9.59, 0.673, 5.501], [1.302, 6.917, 0.817], [6.036, 1.075, 1.561], [0.89, 7.673, 7.073], [4.658, 9.362, 3.423], [9.06, 8.047, 0.4], [9.666, 0.625, 10.795], [1.18, 4.615, 3.383], [6.063, 1.549, 7.368], [10.301, 6.46, 4.88], [10.69, 3.666, 0.202], [0.059, 1.737, 2.506], [7.676, 6.91, 8.795], [6.646, 6.34, 6.029], [7.982, 4.361, 9.256], [3.202, 1.589, 7.492], [2.416, 4.133, 0.79], [7.386, 3.341, 6.527], [9.165, 8.257, 6.888], [5.012, 0.833, 5.232], [9.423, 5.352, 7.311], [7.223, 1.671, 4.517], [1.828, 4.088, 9.004], [6.864, 5.386, 1.001], [7.604, 9.57, 8.799], [1.835, 1.895, 10.6], [7.112, 9.489, 5.282], [9.665, 3.74, 4.84], [0.108, 10.195, 7.432], [1.772, 7.482, 3.667], [5.226, 5.181, 9.881], [5.357, 3.332, 5.034], [3.197, 8.762, 1.119], [4.554, 2.46, 10.548], [4.332, 3.102, 2.616], [4.296, 4.012, 7.59], [7.46, 7.283, 2.786], [3.376, 5.408, 4.365], [1.087, 9.405, 10.472], [4.374, 6.221, 1.461]], "Si": [[7.757, 5.792, 2.292], [5.531, 6.094, 0.383], [1.391, 3.464, 10.487], [2.067, 8.203, 0.038], [0.17, 7.644, 3.974], [10.591, 8.831, 6.611], [5.667, 1.329, 10.78], [8.789, 5.718, 8.827], [6.217, 2.167, 5.813], [2.073, 4.508, 4.744]]}}, "structure_relaxed_by_dft": {"cubic_cell_side_angstrom": 10.788, "positions_angstrom": {"Ga": [[5.317, 9.79, 5.072], [10.23, 6.651, 0.675], [2.371, 3.179, 7.245], [3.342, 2.445, 1.137], [0.147, 6.039, 6.563], [8.103, 0.045, 4.689], [8.541, 8.602, 2.163], [1.744, 0.512, 6.939], [7.541, 8.307, 10.139]], "In": [[10.088, 3.609, 2.735], [8.165, 0.658, 1.472], [3.532, 1.663, 4.037], [6.144, 3.418, 8.572], [9.579, 2.526, 6.528], [8.937, 2.795, 10.283], [4.855, 5.235, 5.836], [7.094, 8.169, 7.047], [8.162, 5.078, 5.42], [2.989, 8.206, 7.521], [5.178, 9.286, 1.203], [2.579, 5.821, 2.26], [4.616, 0.184, 8.065], [0.874, 0.37, 0.861], [9.342, 10.662, 8.81], [3.419, 5.468, 8.948], [0.213, 0.371, 4.034], [6.354, 2.971, 2.871], [2.626, 9.408, 3.122]], "O": [[8.808, 10.278, 3.063], [10.046, 6.011, 9.722], [5.111, 10.675, 10.173], [5.858, 7.648, 10.725], [2.114, 0.12, 5.009], [2.94, 0.851, 2.13], [7.23, 9.574, 1.016], [1.512, 4.869, 6.257], [2.699, 10.067, 8.018], [5.04, 9.136, 6.846], [2.459, 2.993, 5.137], [0.787, 2.138, 7.042], [2.807, 7.442, 9.553], [0.778, 9.907, 2.502], [9.299, 5.429, 1.86], [6.962, 1.91, 10.008], [7.305, 4.762, 3.483], [0.027, 8.984, 4.971], [8.256, 2.736, 1.727], [10.131, 7.736, 2.623], [9.161, 1.862, 8.408], [3.796, 6.47, 7.144], [9.585, 0.668, 5.516], [1.3, 6.906, 0.812], [6.018, 1.091, 1.578], [0.911, 7.663, 7.061], [4.662, 9.315, 3.406], [9.052, 8.052, 0.387], [9.651, 0.625, 10.782], [1.16, 4.623, 3.362], [6.066, 1.539, 7.355], [10.283, 6.446, 4.882], [10.665, 3.669, 0.217], [0.086, 1.742, 2.502], [7.651, 6.894, 8.779], [6.636, 6.34, 6.016], [7.959, 4.351, 9.253], [3.234, 1.585, 7.43], [2.424, 4.152, 0.774], [7.35, 3.36, 6.519], [9.16, 8.221, 6.906], [5.022, 0.824, 5.21], [9.403, 5.325, 7.303], [7.226, 1.679, 4.514], [1.81, 4.089, 8.98], [6.853, 5.371, 0.993], [7.58, 9.571, 8.77], [1.829, 1.903, 10.587], [7.115, 9.448, 5.268], [9.645, 3.728, 4.83], [0.118, 10.173, 7.431], [1.778, 7.48, 3.661], [5.211, 5.168, 9.865], [5.328, 3.318, 5.012], [3.177, 8.751, 1.11], [4.548, 2.452, 10.505], [4.314, 3.105, 2.598], [4.287, 4.004, 7.574], [7.421, 7.281, 2.769], [3.365, 5.395, 4.347], [1.062, 9.395, 10.436], [4.387, 6.227, 1.487]], "Si": [[7.735, 5.786, 2.29], [5.522, 6.084, 0.382], [1.384, 3.478, 10.467], [2.05, 8.194, 0.025], [0.174, 7.63, 3.973], [10.58, 8.812, 6.608], [5.658, 1.318, 10.771], [8.769, 5.704, 8.814], [6.205, 2.168, 5.803], [2.057, 4.495, 4.723]]}}, "run_times": ["melt and quench on the learned potential PET-MAD-S 1.6 (with VASP's single points, to correct its pressure), 6 runs (100 to 103 atoms): 3,604 to 4,716 s each on 16 vCPUs (AMD EPYC).", "r²SCAN+rVV10 relaxation in VASP, 6 runs (100 to 103 atoms): 1,018 to 5,728 s each on 16 vCPUs (AMD EPYC, Intel Xeon).", "r²SCAN response to a field in VASP, 4 runs (100 to 103 atoms): 907 to 2,732 s each on 16 vCPUs (AMD EPYC, Intel Xeon).", "r²SCAN+rVV10 force constants in VASP, 4 runs (100 to 103 atoms): 1,479 to 2,170 s each on 16 vCPUs (AMD EPYC, Intel Xeon).", "r²SCAN+rVV10 elastic constants in VASP, 6 runs (100 to 103 atoms): 1,911 to 3,216 s each on 16 vCPUs (AMD EPYC, Intel Xeon).", "HSE06 levels in VASP, 4 runs (100 to 103 atoms): 174 to 481 s each on 16 vCPUs (AMD EPYC, Intel Xeon).", "r²SCAN optical spectrum in VASP, 4 runs (100 to 103 atoms): 1,034 to 2,951 s each on 16 vCPUs (AMD EPYC, Intel Xeon)."]}